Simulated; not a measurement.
{"formula": "Ra3Nb2VO9", "space_group": "P-3m1", "property": "effective masses", "method": {"name": "r²SCAN+U without spin–orbit coupling or phonons, as the bare bands' conductivity masses, averaged over each edge's carriers at 300 K", "program": "The DFT code and BoltzTraP2 26.3.1", "known_error": "We have no test on magnets, whose masses depend strongly on the functional and the U."}, "notes": ["A carrier's mass is the harmonic mean over directions.", "The distance to the next band is the least at one k-point, among the states within 0.1 eV of the edge.", "The masses are averaged over magnetic domains.", "The moments are held in their order, which a real crystal may have lost at 300 K. Another order, even of nearly the same energy, can halve or double a heavy mass.", "These masses can depend strongly on the U, and with the same U two codes differed by a quarter in one of our tests. Real carriers in such a crystal may hop as small polarons, which are left out.", "The remaining notes are on the crystal's structure and ground state.", "Nearly all the compounds of Ra from which the hull is built are copies of like elements' compounds, so a missing competing phase is likelier than usual.", "In our tests on oxides, the gap in r²SCAN with a U missed measured ones by 0.5 eV on average, and was about as often too wide as too narrow.", "r²SCAN+U can choose the wrong magnetic order, or give one to a crystal that really has none."], "caution": "The crystal's structure or ground state is in some doubt; see the notes after the results.", "values": {"electron_mass_mₑ": 1.1, "electron_masses_by_direction_mₑ": {"in the ab plane": 0.98, "along c": 1.4}, "electron_density_of_states_mass_mₑ": 3.3, "effective_density_of_conduction_states_at_300_K_per_cm3": 1.5e+20, "distance_to_the_next_conduction_band_of_its_spin_eV": 0.03, "hole_mass_mₑ": 2.5, "hole_masses_by_direction_mₑ": {"in the ab plane": 1.7, "along c": 35}, "hole_density_of_states_mass_mₑ": 5.6, "effective_density_of_valence_states_at_300_K_per_cm3": 3.4e+20, "distance_to_the_next_valence_band_of_its_spin_eV": 0.09}, "structure": {"cell": {"a": 5.86, "c": 7.191}, "sites": [["Ra", "1a", 0, 0, 0], ["Ra", "2d", "1/3", "2/3", 0.3341], ["Nb", "2d", "1/3", "2/3", 0.8235], ["V", "1b", 0, 0, 0.5], ["O", "3e", 0.5, 0, 0], ["O", "6i", 0.173, 0.827, 0.6756]], "relaxed_in": "r²SCAN+U (U = 1 eV on V)", "starting_structure": "a guess, made by putting other elements into another crystal's structure, with its cell estimated from like compounds, by learned potentials and a fit to DFT's volumes"}, "ground_state": {"method": "r²SCAN+U", "program": "dft", "energy_above_hull_meV_per_atom": 0, "magnetic_order": "antiferromagnetic"}, "notes_on_the_results": {"notes": ["The magnetic cell is twice as large as the crystal's primitive cell. That folds the bands, so the next band can be the same one, brought from another wavevector.", "The remaining notes are on the crystal's structure and ground state.", "A non-collinear magnetic order, of which none was calculated, is likely to be lower."]}, "run_times": {"this_property": ["r²SCAN+U single point with band energies, 6 runs (30 atoms, 90 k-points, spin-polarised): from 45 s (bands at 2 k-points) to 11 min (bands at 277 k-points) on 16 vCPUs, summing to 26 min.", "BoltzTraP2, band interpolation and Boltzmann transport (30 atoms, 14 bands, 533 irreducible k-points): 6 s on 4 vCPUs (AMD EPYC).", "Together these used 6.9 vCPU-hours."]}}